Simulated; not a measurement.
{"formula": "MoO3", "space_group": "P6_3/m", "property": "electronic permittivity and Born charges", "method": {"name": "HSE06 perturbation theory, with the ions held, on the structure from r²SCAN", "program": "dft", "known_error": "In our tests of HSE06 on 19 crystals without moments, the electronic permittivity was typically 2% from the measured one, and at worst 35% too low."}, "notes": ["The indices and the reflectance, at normal incidence, hold well below the gap and above the vibrations, and the polarisability is by Clausius and Mossotti's relation. A single permittivity is a mean over directions, and the single index and the reflectance follow from the mean electronic permittivity. The principal indices are listed lowest first, and the birefringence is their spread.", "Tensors have x along a and y in the plane of a and b, and a Born tensor is that of the atom at its site's listed position, with a row for each direction of the field. An element's sites are numbered in the structure's order.", "The structure's stability wasn't tested in HSE06.", "The remaining notes are on the crystal's structure and ground state.", "In a wide-gap oxide of Ti, V, Nb, Ta, Mo or W, the gap in r²SCAN is typically 0 to 15% below the measured edge of absorption, by our tests."], "caution": "The crystal's structure or ground state is in some doubt; see the notes after the results.", "structure": {"cell": {"a": 10.745, "c": 3.692}, "sites": [["Mo", "6h", 0.1086, 0.461, 0.25], ["O", "6h", 0.0141, 0.2818, 0.25], ["O", "6h", 0.2153, 0.7155, 0.25], ["O", "6h", 0.5013, 0.422, 0.25]], "relaxed_in": "r²SCAN", "starting_structure": "a calculated one from the Open Quantum Materials Database"}, "values": {"electronic_permittivity": 3.46, "refractive_index": 1.86, "principal_refractive_indices": [1.801, 1.801, 1.976], "birefringence": 0.175, "reflectance_below_the_gap": 0.091, "electronic_polarisability_Å3_per_formula_unit": 6.62, "electronic_permittivity_tensor": [[3.24, 0, 0], [0, 3.24, 0], [0, 0, 3.9]], "born_charges_e": [{"site": "Mo", "mean": 5.26, "tensor": [[5.25, 1.07, 0], [0.96, 4.01, 0], [0, 0, 6.51]]}, {"site": "O1", "mean": -0.96, "tensor": [[-0.56, -0.49, 0], [-0.28, -1.64, 0], [0, 0, -0.67]]}, {"site": "O2", "mean": -1.72, "tensor": [[-0.74, -0.9, 0], [-0.57, -3.58, 0], [0, 0, -0.84]]}, {"site": "O3", "mean": -2.58, "tensor": [[-1.05, 0.76, 0], [0.32, -1.69, 0], [0, 0, -5.0]]}]}, "measured": ["Measured on MoO3 (Pnma): electronic permittivity 5.31.", "Measured on MoO3 (Pnma): electronic permittivity 5 (300 K, average over directions).", "Measured on MoO3 (Pnma): refractive index 2.3."], "ground_state": {"method": "r²SCAN", "program": "dft", "energy_above_hull_meV_per_atom": 45, "magnetic_order": "none"}, "notes_on_the_results": {"notes": ["The remaining notes are on the crystal's structure and ground state.", "The crystal lies 45 meV per atom above another structure of this formula, one from the Materials Project in space group P2_1/c.", "Another structure of this formula, a measured one (COD 9014987) in space group Pnma, lies 17 meV per atom below the crystal."]}, "run_times": {"this_property": ["HSE06 single point (24 atoms, 16 k-points): 17 s on 16 vCPUs (AMD EPYC).", "HSE06 DFPT permittivity and Born charges with their ground state (24 atoms, 16 k-points, further k-points of its own for the field's response): 1.9 min on 32 vCPUs (Intel Xeon).", "Together these used 67 vCPU-minutes."]}}